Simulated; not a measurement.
{"material": "amorphous Ti₆₁Zn₃₉ oxide", "family": "optical oxide films and glasses", "design": {"base": "Ti", "second": "Zn", "second_percent": 39, "third": null, "third_percent": 0, "fourth": null, "fourth_percent": 0}, "nominal_atomic_percent": {"O": 61.69, "Ti": 23.37, "Zn": 14.94}, "method": "One cell of this glass, which learned potentials quenched from the melt and DFT then relaxed. One cell's values scatter about the glass's. Springs kept the hot anions from pairing. So fast a quench leaves more disorder than a real glass has, and the composition may really crystallise or unmix. VASP then calculated the cells in r²SCAN+rVV10 at one k-point, without spin. A cell counts as relaxed if no force is over 0.15 eV/Å. A learned potential proposes how the ions follow a strain or a field, and directions in which it slides are pinned. That can leave one cell's modulus a fifth too high. The moduli are Voigt's averages, an upper bound. Neighbours are counted within 1.32 times the cation's usual distance to its three nearest anions, and their means are over the cations. The mean bond length averages each kind of bond's median. The formation energy is from the elements' crystals and molecules, whose runs had their own cutoff and k-meshes, with no correction. The electrons' responses are plain r²SCAN's. The spectrum is of independent electrons on a finer mesh, with the empty bands raised by HSE06's shift. Tauc's line is fitted where α is 30,000 to 200,000 per cm, and no gap is given where it ends well below the cells' lowest transitions. The index is at 633 nm, from ε∞ in a finite field, with that spectrum's dispersion.", "check_against_measurements": {"summary": "Against measurements on dense films and bulk glasses of oxides and oxynitrides, this method's mean error, and its root-mean-square error in a change, were: density 1% low and 5% (45 cases); Young's modulus 18% low and 21% (29 cases); index 1% high and 3% (34 cases); dielectric constant κ 3% low and 37% (76 cases); Tauc gap 13% low and 23% (31 cases, and 1 with no value). Over amorphous materials of all sorts, they were 1% high and 2% for 50 bond lengths, and 1% high and 13% for 53 coordination numbers. No formation energy or thermal conductivity was compared.", "properties": {"density": {"bar": "met", "least_change_taken_as_resolved": "12%"}, "Young's modulus": {"bar": "missed, with an error in a change of 21% (23% among films), against a bar of 11% and 64% for predicting no change", "least_change_taken_as_resolved": "26%"}, "refractive index": {"bar": "missed, with an error in a change of 4.1% among films, against a bar of 3.5% and 19% for predicting no change", "least_change_taken_as_resolved": "7%"}, "dielectric constant κ": {"bar": "missed, with an error in a change of 37% (45% among films), against a bar of 15% and 90% for predicting no change", "least_change_taken_as_resolved": "57%"}, "Tauc gap": {"bar": "missed, with an error in a change of 23%, against a bar of 9% and 39% for predicting no change", "least_change_taken_as_resolved": "26%"}, "mean bond length": {"bar": "missed, with an error in a change of 2.7% among films, against a bar of 2% and 22% for predicting no change", "least_change_taken_as_resolved": "4%"}, "mean coordination number": {"bar": "missed, with an error in a change of 13% (15% among films), against a bar of 10% and 69% for predicting no change", "least_change_taken_as_resolved": "17%"}}}, "atoms_in_the_cell": {"O": 63, "Ti": 24, "Zn": 15}, "density_g_per_cm3": 4.513, "youngs_modulus_gpa": 92.867, "mean_coordination": 5.256, "mean_bond_length_angstrom": 1.96, "formation_energy_ev_per_atom": -2.787, "static_dielectric_constant": 27.845, "refractive_index": 2.304, "tauc_gap_ev": 4.146, "bulk_modulus_gpa": 93.206, "shear_modulus_gpa": 34.809, "electronic_dielectric_constant": 5.022, "hse06_gap_between_levels_at_gamma_ev": 3.936, "failures": [], "structure_from_the_learned_potential": {"cubic_cell_side_angstrom": 10.49, "positions_angstrom": {"O": [[1.952, 7.622, 10.44], [4.05, 2.264, 7.437], [5.912, 7.753, 8.138], [7.191, 2.78, 6.378], [9.672, 7.945, 9.613], [8.605, 2.775, 4.349], [7.024, 4.786, 1.375], [7.304, 8.13, 5.188], [5.223, 9.819, 6.211], [4.233, 6.98, 5.522], [6.993, 8.55, 0.073], [7.983, 10.402, 5.819], [5.984, 5.084, 5.706], [9.26, 0.223, 0.496], [0.299, 8.649, 1.764], [10.279, 1.135, 2.551], [6.322, 0.946, 9.01], [9.639, 3.702, 7.499], [0.153, 1.403, 5.302], [3.987, 1.555, 3.162], [10.384, 5.376, 10.049], [9.569, 0.936, 8.055], [2.372, 0.109, 6.582], [2.912, 8.054, 8.055], [5.811, 3.46, 3.587], [8.124, 5.355, 4.188], [10.441, 9.125, 6.814], [2.684, 10.423, 1.139], [7.956, 9.353, 8.172], [2.491, 4.585, 9.91], [4.699, 5.097, 7.884], [7.722, 9.539, 2.549], [4.004, 5.452, 2.268], [0.56, 4.051, 4.65], [10.172, 9.359, 4.119], [3.378, 4.376, 4.469], [1.537, 2.504, 8.013], [6.253, 7.219, 2.515], [1.544, 10.358, 9.242], [1.876, 8.306, 5.337], [10.02, 3.631, 2.056], [0.185, 5.983, 6.792], [5.045, 9.296, 3.439], [2.89, 7.783, 2.741], [5.526, 3.318, 9.403], [4.777, 6.026, 10.408], [4.265, 8.398, 0.665], [4.992, 2.873, 1.261], [1.436, 5.881, 1.591], [0.46, 6.618, 3.881], [0.557, 2.53, 10.483], [2.078, 10.249, 3.845], [2.599, 4.684, 7.022], [7.639, 2.055, 1.799], [7.489, 5.761, 9.355], [5.51, 0.336, 1.258], [4.091, 10.347, 9.096], [9.04, 6.741, 1.605], [8.634, 2.688, 9.86], [8.334, 7.025, 7.271], [3.286, 2.099, 9.864], [2.246, 3.336, 2.03], [6.454, 0.99, 4.132]], "Ti": [[6.162, 4.859, 10.275], [9.544, 9.92, 2.274], [3.309, 6.816, 1.088], [0.926, 10.269, 5.392], [3.548, 10.373, 2.819], [7.052, 3.816, 4.86], [8.627, 8.812, 6.482], [6.222, 8.975, 1.628], [10.166, 2.49, 8.72], [2.726, 1.058, 8.077], [3.442, 3.812, 8.508], [6.068, 1.762, 2.584], [2.843, 9.284, 10.053], [0.022, 7.105, 0.522], [1.21, 8.181, 3.581], [1.087, 4.364, 0.564], [7.6, 7.641, 9.06], [4.987, 1.603, 10.289], [10.227, 2.68, 3.727], [9.267, 2.192, 1.025], [6.414, 9.809, 4.848], [7.678, 6.033, 2.481], [4.092, 5.214, 5.965], [3.952, 3.686, 2.723]], "Zn": [[2.025, 1.685, 0.915], [5.984, 2.397, 7.68], [10.329, 9.628, 8.787], [8.784, 1.629, 6.203], [1.335, 7.431, 7.064], [8.087, 0.514, 9.491], [9.401, 5.535, 8.271], [1.702, 5.13, 3.478], [3.544, 8.837, 6.298], [0.894, 4.015, 6.562], [6.485, 6.817, 6.405], [4.258, 6.849, 8.673], [9.755, 5.78, 5.125], [5.732, 9.748, 8.108], [4.608, 7.255, 3.633]]}}, "structure_relaxed_by_dft": {"cubic_cell_side_angstrom": 10.49, "positions_angstrom": {"O": [[1.94, 7.612, 10.433], [4.046, 2.282, 7.463], [5.923, 7.748, 8.141], [7.192, 2.769, 6.382], [9.661, 7.96, 9.609], [8.615, 2.772, 4.328], [7.015, 4.76, 1.356], [7.259, 8.149, 5.217], [5.189, 9.849, 6.242], [4.213, 6.953, 5.518], [6.976, 8.557, 0.06], [7.984, 10.413, 5.799], [5.994, 5.074, 5.696], [9.299, 0.24, 0.461], [0.301, 8.646, 1.741], [10.335, 1.167, 2.506], [6.306, 0.957, 9.042], [9.622, 3.701, 7.458], [0.166, 1.415, 5.3], [3.983, 1.55, 3.184], [10.395, 5.385, 10.026], [9.552, 0.952, 8.062], [2.368, 0.122, 6.597], [2.914, 8.067, 8.078], [5.823, 3.455, 3.575], [8.129, 5.347, 4.18], [10.428, 9.158, 6.804], [2.685, 10.412, 1.142], [7.936, 9.371, 8.177], [2.515, 4.608, 9.917], [4.74, 5.101, 7.893], [7.761, 9.535, 2.498], [3.952, 5.448, 2.307], [0.579, 4.058, 4.639], [10.201, 9.396, 4.081], [3.385, 4.317, 4.488], [1.515, 2.515, 8.005], [6.264, 7.199, 2.497], [1.546, 10.38, 9.265], [1.869, 8.311, 5.347], [9.985, 3.657, 2.058], [0.216, 5.966, 6.779], [5.056, 9.27, 3.445], [2.885, 7.783, 2.721], [5.498, 3.319, 9.435], [4.78, 6.024, 10.424], [4.252, 8.389, 0.65], [4.971, 2.846, 1.284], [1.424, 5.872, 1.577], [0.463, 6.633, 3.867], [0.539, 2.558, 10.473], [2.11, 10.233, 3.848], [2.623, 4.699, 7.044], [7.65, 1.999, 1.791], [7.507, 5.775, 9.353], [5.481, 0.316, 1.292], [4.082, 10.356, 9.1], [9.03, 6.727, 1.582], [8.618, 2.714, 9.855], [8.353, 7.04, 7.272], [3.262, 2.097, 9.882], [2.229, 3.324, 2.035], [6.447, 0.989, 4.139]], "Ti": [[6.172, 4.869, 10.258], [9.577, 9.937, 2.25], [3.291, 6.796, 1.085], [0.95, 10.289, 5.397], [3.571, 10.363, 2.803], [7.062, 3.801, 4.858], [8.611, 8.838, 6.502], [6.239, 8.969, 1.643], [10.132, 2.515, 8.709], [2.697, 1.069, 8.102], [3.473, 3.821, 8.521], [6.076, 1.755, 2.595], [2.852, 9.262, 10.045], [0.024, 7.105, 0.511], [1.217, 8.199, 3.578], [1.097, 4.367, 0.535], [7.618, 7.643, 9.078], [4.959, 1.592, 10.313], [10.245, 2.697, 3.709], [9.267, 2.217, 1.022], [6.379, 9.817, 4.889], [7.682, 6.005, 2.468], [4.101, 5.19, 5.966], [3.926, 3.64, 2.742]], "Zn": [[1.963, 1.651, 0.921], [5.991, 2.417, 7.703], [10.324, 9.662, 8.806], [8.805, 1.639, 6.19], [1.338, 7.428, 7.069], [8.07, 0.523, 9.508], [9.407, 5.537, 8.238], [1.729, 5.155, 3.473], [3.542, 8.827, 6.302], [0.929, 3.985, 6.553], [6.502, 6.788, 6.423], [4.267, 6.848, 8.682], [9.772, 5.765, 5.111], [5.722, 9.741, 8.136], [4.602, 7.208, 3.621]]}}, "run_times": ["melt and quench on the learned potential PET-MAD-S 1.6 (with VASP's single points, to correct its pressure), 3 runs (99 atoms): 1,811 to 3,778 s each on 16 vCPUs (AMD EPYC, Intel Xeon).", "r²SCAN+rVV10 relaxation in VASP, 6 runs (99 to 102 atoms): 976 to 8,655 s each on 16 vCPUs (AMD EPYC, Intel Xeon).", "r²SCAN response to a field in VASP, 4 runs (99 to 102 atoms): 1,055 to 2,980 s each on 16 vCPUs (AMD EPYC, Intel Xeon).", "r²SCAN+rVV10 force constants in VASP, 4 runs (99 to 102 atoms): 1,540 to 4,517 s each on 16 vCPUs (AMD EPYC).", "r²SCAN+rVV10 elastic constants in VASP, 6 runs (99 to 102 atoms): 2,263 to 6,693 s each on 16 vCPUs (AMD EPYC, Intel Xeon).", "HSE06 levels in VASP, 4 runs (99 to 102 atoms): 394 to 535 s each on 16 vCPUs (AMD EPYC).", "r²SCAN optical spectrum in VASP, 4 runs (99 to 102 atoms): 1,049 to 2,016 s each on 16 vCPUs (AMD EPYC, Intel Xeon).", "melt and quench on the learned potential PET-MAD-S 1.6 (with VASP's single points, to correct its pressure), 3 runs (102 atoms): 6,049 to 7,636 s each on 4 vCPUs (AMD EPYC, Intel Xeon)."]}